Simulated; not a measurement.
{"formula": "Sc3Ag4Si4", "space_group": "Immm", "property": "relaxed structure and formation energy", "method": {"name": "r²SCAN", "program": "dft", "known_error": "On alloys and other crystals with few anions or none in our tests, it missed measured formation enthalpies by 0.05 eV per atom and volumes by 1.5% on average. Its competing phases and elements may have used any of our builds. Put on one zero, their energies agreed within 0.13 meV per atom in nine of ten, but about one magnetic run in fifty ended in another state."}, "notes": ["A learned potential took the relaxation's first steps, and DFT finished it. No distortion of lower symmetry was looked for, except any that an order of spins or orbitals brings, so the crystal may be unstable against one.", "The hull is built from a list of measured and predicted phases of these elements, in the same method. Most of those were relaxed by a learned potential and then loosely by DFT, which in a few left the potential's cell as it was.", "In our tests the cohesive energies of 22 transition metals missed by 0.4 eV per atom on average, and a compound carries its elements' errors in proportion.", "The states at the Fermi level are averaged over about 0.1 eV.", "A label such as Sc1 counts that element's sites, in the structure's order.", "The formation energy is relative to hcp Sc (ferromagnetic in r²SCAN, unlike the real metal; the moments lower that metal by about 40 meV per Sc atom), fcc Ag and diamond Si.", "Our list of phases has no other structure of this formula, so none was compared."], "values": {"formation_energy_eV_per_atom": -0.401, "energy_above_hull_meV_per_atom": 73, "cohesive_energy_eV_per_atom": 4.24, "band_gap_eV": 0.0, "states_at_fermi_level_per_eV_per_atom": 0.24, "unenhanced_sommerfeld_coefficient_mJ_per_K2_per_mol_of_atoms": 0.56, "density_g_per_cm3": 5.83, "volume_Å3_per_atom": 17.56, "magnetic_order": "none", "dimensions_of_bonding": 3, "is_polar": false, "nearest_neighbours_Å": {"Si–Si": 2.41, "Ag–Si": 2.47, "Sc–Si": 2.9}, "neighbours": {"Sc1": "6 Si (2 at 2.95 and 4 at 3.05 Å) and 8 Ag at 3.39 Å", "Sc2": "6 Si (4 at 2.90 and 2 at 3.00 Å), 6 Ag (4 at 2.98 and 2 at 3.15 Å) and 1 Sc at 3.34 Å", "Ag": "4 Si (1 at 2.47, 2 at 2.55 and 1 at 2.59 Å), 3 Ag (1 at 2.77 and 2 at 3.07 Å) and 5 Sc (2 at 2.98, 1 at 3.15 and 2 at 3.39 Å)", "Si1": "1 Si at 2.41 Å, 2 Ag at 2.47 Å and 6 Sc (4 at 2.90 and 2 at 3.05 Å)", "Si2": "6 Ag (4 at 2.55 and 2 at 2.59 Å) and 3 Sc (1 at 2.95 and 2 at 3.00 Å)"}, "lowest_mixture_of_other_formulas": [{"formula": "ScSi", "space_group": "Cmcm", "share_of_atoms": 0.545, "formation_energy_eV_per_atom": -0.87, "structure_is_from": "the Materials Project"}, {"formula": "Ag", "share_of_atoms": 0.364}, {"formula": "Si", "share_of_atoms": 0.091}], "energy_above_that_mixture_meV_per_atom": 73}, "structure": {"cell": {"a": 4.097, "b": 6.918, "c": 13.629}, "sites": [["Sc", "2a", 0, 0, 0], ["Sc", "4j", 0.5, 0, 0.3775], ["Ag", "8l", 0, 0.2996, 0.3302], ["Si", "4h", 0, 0.1739, 0.5], ["Si", "4i", 0, 0, 0.2164]], "relaxed_in": "r²SCAN", "before_relaxation": {"source": "a guess, made by putting other elements into another crystal's structure, and relaxing or resizing it with learned potentials", "space_group": "Immm", "cell": {"a": 4.101, "b": 6.943, "c": 13.597}, "sites": [["Sc", "2a", 0, 0, 0], ["Sc", "4j", 0.5, 0, 0.3785], ["Ag", "8l", 0, 0.2986, 0.3307], ["Si", "4h", 0, 0.1746, 0.5], ["Si", "4i", 0, 0, 0.2158]]}}, "notes_on_the_results": {"notes": ["The relaxed crystal is itself among the listed phases, one built by analogy with a form of Sc₃Cu₄Si₄.", "No lower state came from starting with parallel or opposed spins."]}, "run_times": {"relaxation_and_ground_state": ["The learned potential PET-MAD, first guess at the structure, which DFT may not use (11 atoms): 10 s on 4 vCPUs (AMD EPYC).", "r²SCAN single point, 9 runs (11 atoms): from 12 s (160 k-points, light settings) to 35 s (480 k-points) on 4 vCPUs (Intel Xeon), summing to 2.9 min.", "r²SCAN single point, 4 runs (22 atoms, spin-polarised, light settings): from 19 s (120 k-points) to 45 s (96 k-points) on 16 vCPUs, summing to 2.2 min.", "r²SCAN relaxation (11 atoms, 192 k-points, 4 steps): 10 s on 16 vCPUs (Intel Xeon).", "r²SCAN single point with band energies (11 atoms, 240 k-points, bands at 193 k-points): 18 s on 16 vCPUs (Intel Xeon).", "Together these used 56 vCPU-minutes."]}}